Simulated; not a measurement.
{"formula": "C4H8N6", "space_group": "P2_1/c", "property": "relaxed structure and formation energy", "method": {"name": "r²SCAN+rVV10", "program": "dft", "known_error": "On molecular and organic crystals with hydrogen in our tests, none with a Hubbard U, it put 14 formation energies 0.1 eV per atom below their measured enthalpies, and made volumes 5% too small, on average. Its competing phases and elements may have used any of our builds. Put on one zero, their energies agreed within 0.13 meV per atom in nine of ten, but about one magnetic run in fifty ended in another state."}, "notes": ["The hull is built from a list of measured and predicted phases of these elements, in the same method. Most of those were relaxed by a learned potential and then loosely by DFT, which in a few left the potential's cell as it was.", "The formation energy leaves out zero-point energy, which matters with so much hydrogen, and in our tests those of compounds rich in N–H bonds lay 0.06 to 0.19 eV per atom below their measured enthalpies.", "The cohesive energy is relative to free atoms, and not to free molecules.", "An organic compound can lie far above the hull and still keep, since its bonds change only over high barriers.", "The groups are judged by their atoms' distances, and leave out bonds to metals.", "A label such as C1 counts that element's sites, in the structure's order.", "The formation energy is relative to graphite, H₂ molecules and N₂ molecules.", "Our list of phases has no other structure of this formula, so none was compared.", "In a crystal of molecules, the gap in r²SCAN+rVV10 was typically 35 to 45% narrower than by G₀W₀ in our tests."], "values": {"formation_energy_eV_per_atom": 0.024, "energy_above_hull_meV_per_atom": 265, "cohesive_energy_eV_per_atom": 4.33, "band_gap_eV": 3.33, "gap_is_direct": false, "least_direct_gap_eV": 3.4, "density_g_per_cm3": 1.48, "volume_Å3_per_atom": 8.76, "magnetic_order": "none", "covalent_groups_of_non_metals_per_formula_unit": {"C4H8N6": 1}, "dimensions_of_bonding": 0, "is_polar": false, "nearest_neighbours_Å": {"H–N": 1.02, "C–H": 1.09, "N–N": 1.28, "C–N": 1.29}, "neighbours": {"C1 and C2": "3 H at 1.09 to 1.10 Å and 1 C at 1.49 Å", "C3": "1 N at 1.29 Å and 2 C at 1.49 Å", "C4": "3 N (1 at 1.32, 1 at 1.34 and 1 at 1.36 Å)", "H1, H2, H3, H4, H5 and H6": "1 C at 1.09 to 1.10 Å", "H7": "1 N at 1.02 Å, facing 1 N at 2.00 Å (N–H···N 165°)", "H8": "1 N at 1.02 Å, facing 1 N at 1.95 Å (N–H···N 162°)", "N1 and N5": "1 C at 1.29 to 1.34 Å and 1 N at 1.35 to 1.36 Å (C–N–N 106 to 121°)", "N2 and N4": "2 N at 1.28 to 1.38 Å (105 to 113° apart)", "N3": "1 C at 1.36 Å and 2 N at 1.36 and 1.38 Å", "N6": "2 H at 1.02 Å (121° apart) and 1 C at 1.32 Å"}, "lowest_mixture_of_other_formulas": [{"formula": "C3H6N6", "space_group": "P2_1/c", "share_of_atoms": 0.694, "formation_energy_eV_per_atom": -0.23}, {"formula": "NH3", "space_group": "P2_13", "share_of_atoms": 0.222, "formation_energy_eV_per_atom": -0.365, "structure_is_from": "the Materials Project"}, {"formula": "C", "share_of_atoms": 0.083}], "energy_above_that_mixture_meV_per_atom": 265}, "measured": ["Measured at 93 K: a = 7.488 Å, b = 7.424 Å, c = 11.997 Å and β = 97.14° (He et al., Acta Crystallographica E, 2009; COD 2222926). The relaxed volume is 4.7% smaller. In the measured cell, the relaxed fractional coordinates put every atom but H within 0.07 Å of its measured place, and every H within 0.20 Å. A measured place of H is often rough, above all where it was found with X-rays, which hardly see H and put it too near the atom that it is bonded to.", "Measured: volume 9.19 Å³/atom (93 K, diffraction).", "Measured: volume 9.26 Å³/atom (153 K, diffraction)."], "structure": {"cell": {"a": 7.276, "b": 7.425, "c": 11.811, "beta": 98.54}, "sites": [["C", "4e", 0.114, 0.2414, 0.059], ["C", "4e", 0.1212, 0.1679, 0.2699], ["C", "4e", 0.1669, 0.1136, 0.156], ["C", "4e", 0.376, 0.727, 0.053], ["H", "4e", 0.0291, 0.6873, 0.2357], ["H", "4e", 0.0215, 0.1551, 0.584], ["H", "4e", 0.0497, 0.173, 0.9818], ["H", "4e", 0.1697, 0.0677, 0.3348], ["H", "4e", 0.1855, 0.2021, 0.7954], ["H", "4e", 0.239, 0.1937, 0.5373], ["H", "4e", 0.3856, 0.6518, 0.2211], ["H", "4e", 0.4812, 0.5009, 0.1287], ["N", "4e", 0.2512, 0.5387, 0.6542], ["N", "4e", 0.2867, 0.5325, 0.4477], ["N", "4e", 0.3007, 0.6058, 0.5557], ["N", "4e", 0.3499, 0.6532, 0.3861], ["N", "4e", 0.4059, 0.6963, 0.9457], ["N", "4e", 0.4099, 0.6159, 0.1414]], "relaxed_in": "r²SCAN+rVV10", "before_relaxation": {"source": "a measured one from the Crystallography Open Database", "space_group": "P2_1/c", "cell": {"a": 7.488, "b": 7.424, "c": 11.997, "beta": 97.14}, "sites": [["C", "4e", 0.118, 0.2445, 0.0586], ["C", "4e", 0.1202, 0.1695, 0.2663], ["C", "4e", 0.1675, 0.116, 0.1536], ["C", "4e", 0.3769, 0.7312, 0.0503], ["H", "4e", 0.0105, 0.6838, 0.2376], ["H", "4e", 0.0397, 0.1609, 0.5825], ["H", "4e", 0.0545, 0.1795, 0.9945], ["H", "4e", 0.1608, 0.076, 0.3213], ["H", "4e", 0.1794, 0.2163, 0.7891], ["H", "4e", 0.2275, 0.2008, 0.5366], ["H", "4e", 0.387, 0.656, 0.2063], ["H", "4e", 0.472, 0.525, 0.1261], ["N", "4e", 0.2488, 0.5366, 0.6519], ["N", "4e", 0.2834, 0.5318, 0.4462], ["N", "4e", 0.2998, 0.6039, 0.5528], ["N", "4e", 0.348, 0.6521, 0.385], ["N", "4e", 0.4073, 0.6983, 0.9451], ["N", "4e", 0.4131, 0.6234, 0.1388]]}}, "notes_on_the_results": {"notes": ["DFT reaches this structure both by itself and after a learned potential has taken the relaxation's first steps. No distortion of lower symmetry was looked for, except any that an order of spins or orbitals brings, so the crystal may be unstable against one.", "The strongest bonds, judged by their lengths, form separate C₄H₈N₆ groups, and the shortest contact between those is H–N at 1.95 Å. Between atoms other than H it is N–N at 2.94 Å.", "No moments survive from a start with parallel spins.", "The band gap is indirect, from a point near k = (0.49, 0.39, −0.01) to the zone-boundary point k = (0.5, 0, 0). The least direct gap lies at the zone-boundary point k = (0.5, 0, 0). Here k is in the reciprocal axes of the conventional cell."]}, "run_times": {"relaxation_and_ground_state": ["The learned potential PET-MAD, first guess at the structure, which DFT may not use (72 atoms): 35 s on 4 vCPUs (AMD EPYC).", "r²SCAN+rVV10 single point, 2 runs (72 atoms, 18 k-points, spin-polarised): 10 s each on 16 vCPUs (AMD EPYC).", "r²SCAN+rVV10 relaxation, 4 runs (72 atoms): from 16 s (60 k-points, 2 steps) to 76 s (12 k-points, 10 steps) on 16 vCPUs, summing to 3.1 min.", "r²SCAN+rVV10 single point with band energies, 3 runs (72 atoms, 18 k-points): from 16 s (bands at 39 k-points) to 27 s (bands at 15 k-points) on 16 vCPUs, summing to 65 s.", "Together these used 74 vCPU-minutes."]}}